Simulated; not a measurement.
{"formula": "ScHfB4", "space_group": "Immm", "property": "relaxed structure and formation energy", "method": {"name": "r²SCAN", "program": "dft", "known_error": "On alloys and other crystals with few anions or none in our tests, it missed measured formation enthalpies by 0.05 eV per atom and volumes by 1.5% on average. Its competing phases and elements may have used any of our builds. Put on one zero, their energies agreed within 0.13 meV per atom in nine of ten, but about one magnetic run in fifty ended in another state."}, "notes": ["A learned potential took the relaxation's first steps, and DFT finished it. No distortion of lower symmetry was looked for, except any that an order of spins or orbitals brings, so the crystal may be unstable against one.", "The values with spin–orbit coupling rest on a further run, with no atom moved. All the others leave it out.", "The hull is built from a list of measured and predicted phases of these elements, in the same method. Most of those were relaxed by a learned potential and then loosely by DFT, which in a few left the potential's cell as it was.", "In our tests the cohesive energies of 22 transition metals missed by 0.4 eV per atom on average, and a compound carries its elements' errors in proportion.", "The states at the Fermi level are averaged over about 0.1 eV.", "The formation energy is relative to hcp Sc (ferromagnetic in r²SCAN, unlike the real metal; the moments lower that metal by about 40 meV per Sc atom), hcp Hf and α-rhombohedral B.", "Our list of phases has no other structure of this formula, so none was compared."], "structure": {"cell": {"a": 3.137, "b": 5.438, "c": 6.99}, "sites": [["Sc", "2a", 0, 0, 0], ["Hf", "2c", 0.5, 0.5, 0], ["B", "8l", 0, 0.3334, 0.2505]], "relaxed_in": "r²SCAN", "before_relaxation": {"source": "a calculated one from the Open Quantum Materials Database", "space_group": "Immm", "cell": {"a": 3.139, "b": 5.442, "c": 6.984}, "sites": [["Sc", "2a", 0, 0, 0], ["Hf", "2c", 0.5, 0.5, 0], ["B", "8l", 0, 0.3332, 0.2502]]}}, "values": {"formation_energy_eV_per_atom": -1.003, "energy_above_hull_meV_per_atom": 0, "cohesive_energy_eV_per_atom": 6.86, "band_gap_eV": 0.0, "states_at_fermi_level_per_eV_per_atom": 0.18, "unenhanced_sommerfeld_coefficient_mJ_per_K2_per_mol_of_atoms": 0.43, "density_g_per_cm3": 7.43, "volume_Å3_per_atom": 9.94, "magnetic_order": "none", "formation_energy_with_spin_orbit_eV_per_atom": -1.003, "band_gap_with_spin_orbit_eV": 0.0, "states_at_fermi_level_with_spin_orbit_per_eV_per_atom": 0.18, "dimensions_of_bonding": 3, "is_polar": false, "nearest_neighbours_Å": {"B–B": 1.81, "Sc–B": 2.51, "Hf–B": 2.52}, "neighbours": {"Sc": "12 B (8 at 2.51 and 4 at 2.52 Å), 2 Sc at 3.14 Å and 6 Hf (4 at 3.14 and 2 at 3.50 Å)", "Hf": "12 B at 2.52 Å, 2 Hf at 3.14 Å and 6 Sc (4 at 3.14 and 2 at 3.50 Å)", "B": "3 B at 1.81 Å, 3 Sc (2 at 2.51 and 1 at 2.52 Å) and 3 Hf at 2.52 Å"}, "lowest_mixture_of_other_formulas": [{"formula": "Sc2HfB6", "space_group": "P6/mmm", "share_of_atoms": 0.5, "formation_energy_eV_per_atom": -0.969, "structure_is_from": "Alexandria"}, {"formula": "ScHf2B6", "space_group": "P6/mmm", "share_of_atoms": 0.5, "formation_energy_eV_per_atom": -1.035, "structure_is_from": "Alexandria"}], "energy_above_that_mixture_meV_per_atom": -1}, "notes_on_the_results": {"notes": ["The relaxed crystal is itself among the listed phases, one from OQMD.", "No lower state came from starting with parallel spins."]}, "run_times": {"relaxation_and_ground_state": ["The learned potential PET-MAD, first guess at the structure, which DFT may not use (6 atoms): 10 s on 4 vCPUs (AMD EPYC).", "r²SCAN single point, 5 runs (6 atoms): from 6 s (192 k-points, spin-polarised) to 12 s (1,536 k-points) on 4 vCPUs (AMD EPYC), summing to 42 s.", "r²SCAN relaxation (6 atoms, 720 k-points, 6 steps): 12 s on 4 vCPUs (AMD EPYC).", "r²SCAN single point with band energies (6 atoms, 800 k-points, bands at 573 k-points): 8 s on 16 vCPUs (AMD EPYC).", "r²SCAN single point with density of states (6 atoms, 360 k-points, 2,880-point k-mesh for the density of states): 11 s on 4 vCPUs (AMD EPYC).", "r²SCAN+SOC single point with density of states (6 atoms, 360 k-points, 2,880-point k-mesh for the density of states): 14 s on 16 vCPUs (AMD EPYC).", "Together these used 11 vCPU-minutes."]}}